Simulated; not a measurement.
{"material": "amorphous Si₀.₇Ga₀.₃O₁.₁₃N₀.₄₈ on 4H-SiC", "family": "amorphous insulators on GaN and silicon carbide", "design": {"channel": "4H-SiC", "host": "Si", "guest": "Ga", "share": 0.3, "nitrogen": 0.3}, "what": "one cell of amorphous Si₀.₇Ga₀.₃O₁.₁₃N₀.₄₈", "formula": "Ga14N22O54Si33", "method": "Quenched from the melt with the learned potential PET-MAD, which also gave the vibrations, and relaxed with its cell in r²SCAN (our DFT code). The gap with vibrations is from one snapshot, so its difference from the gap at rest is noisy. A gap is at Γ. It passes over one filled level for every 20 anions, and up to as many empty ones that are spread over fewer than ten atoms. The optical permittivity is from r²SCAN in VASP.", "check_against_measurements": {"summary": "Barriers for holes were compared with 18 photoemission values from three groups, mostly of simple oxides on GaN. A change of insulator within one group's values was 0.63 eV off, against 1.03 eV for predicting no change, but among the metal oxides alone it was hardly better than predicting no change. Barriers for electrons failed the same check (1.6 eV off, no better than no change), and oxynitrides, the interface's own dipole and the other properties are unchecked.", "properties": {"barrier for holes": {"bar": "missed, with an error in a change of 0.63 eV, where 0.5 was allowed and predicting no change gives 1.03", "least_change_taken_as_resolved": "0.65 eV"}}, "failed": {"barrier for electrons": "an error in a change of 1.63 eV, against a bar of 0.50 and 1.60 for predicting no change"}}, "known_limit": "Against 12 measured cases on GaN and SiC, ten of this method's conduction edges were within about 0.8 eV, as often high as low. MgO's was about 3 eV too low, and that of an oxide of Al and Ti 1.5 eV too high. So a change in the barrier for electrons between insulators was no better than predicting none.", "caveats": ["By our own rule, a cell is partly crystallised if its cations' strongest Bragg peak is over half a perfect crystal's. Glassy ones have 0.15 to 0.4 of it, and some lie between.", "The hybrid's gaps of these glasses can miss those of real films by about 2 eV either way. Silica's is 9.9 eV against a measured 8.9 (Afanas'ev and Stesmans, 2000), and MgO's barriers on GaN are 2.3 eV for holes and 0.1 for electrons, against a measured 1.2 and 2.8 (Supardan and colleagues, 2019)."], "quench_ps": 13.8, "partly_crystallised": false, "density_g_cm3": 2.945, "optical_permittivity_zz": 2.805, "gap_ev": {"r2scan": 3.413, "hse06": 4.419, "dielectric_dependent_pbe0": 6.143, "dielectric_dependent_pbe0_with_vibrations": 5.818}, "cations": {"Ga": {"anions_around": 3.714, "median_bond_angstrom": 1.879}, "Si": {"anions_around": 4.0, "median_bond_angstrom": 1.649}}, "largest_force_left_ev_angstrom": 0.033, "structure_from_learned_potential": {"lattice_angstrom": [[12.011, 0.0, 0.0], [0.0, 12.011, 0.0], [0.0, 0.0, 12.011]], "sites_fractional": [["Ga", 0.5554, 0.5388, 0.1849], ["Si", 0.5666, 0.6692, 0.3839], ["O", 0.649, 0.9731, 0.5559], ["Ga", 0.6969, 0.0993, 0.4721], ["N", 0.5502, 0.4593, 0.057], ["N", 0.7968, 0.9593, 0.7478], ["N", 0.4445, 0.8707, 0.6182], ["Si", 0.6427, 0.0375, 0.0652], ["Si", 0.5142, 0.9547, 0.5319], ["N", 0.7859, 0.3671, 0.988], ["Si", 0.0842, 0.3427, 0.3587], ["N", 0.4296, 0.0675, 0.5339], ["Ga", 0.2867, 0.6919, 0.3759], ["N", 0.2495, 0.1336, 0.9303], ["N", 0.2027, 0.355, 0.7007], ["N", 0.2554, 0.1288, 0.6899], ["Si", 0.4728, 0.7518, 0.6839], ["Si", 0.1803, 0.628, 0.8484], ["N", 0.7554, 0.1321, 0.0676], ["Si", 0.4174, 0.8586, 0.3443], ["O", 0.7719, 0.7403, 0.8181], ["O", 0.2113, 0.3502, 0.9294], ["O", 0.8491, 0.4394, 0.4245], ["O", 0.3124, 0.9621, 0.0501], ["Si", 0.4353, 0.9404, 0.099], ["Si", 0.8852, 0.4368, 0.0641], ["O", 0.1849, 0.6954, 0.9615], ["O", 0.425, 0.8862, 0.2164], ["Ga", 0.1519, 0.1178, 0.8065], ["O", 0.5967, 0.2582, 0.9782], ["O", 0.0026, 0.881, 0.7447], ["Ga", 0.1255, 0.832, 0.9922], ["Si", 0.7629, 0.7084, 0.2457], ["O", 0.846, 0.4664, 0.1951], ["O", 0.1868, 0.9158, 0.6241], ["Si", 0.9237, 0.675, 0.0575], ["O", 0.126, 0.2708, 0.2537], ["N", 0.0719, 0.0039, 0.3823], ["Si", 0.314, 0.259, 0.9335], ["Si", 0.6514, 0.6892, 0.8031], ["O", 0.8868, 0.0386, 0.5685], ["O", 0.7685, 0.5968, 0.5617], ["O", 0.3984, 0.2842, 0.5969], ["Si", 0.1387, 0.8596, 0.7418], ["O", 0.5201, 0.9242, 0.3997], ["Ga", 0.1455, 0.8782, 0.4458], ["O", 0.0271, 0.4624, 0.322], ["Si", 0.312, 0.2577, 0.6969], ["O", 0.0628, 0.7867, 0.3372], ["O", 0.0117, 0.144, 0.7728], ["N", 0.8677, 0.9835, 0.9428], ["N", 0.7917, 0.0563, 0.363], ["O", 0.6411, 0.4268, 0.6098], ["Si", 0.6741, 0.3266, 0.5231], ["O", 0.0037, 0.4068, 0.5877], ["Ga", 0.9375, 0.0315, 0.7169], ["O", 0.1727, 0.3653, 0.4602], ["O", 0.7543, 0.1686, 0.8525], ["O", 0.5601, 0.5635, 0.4704], ["Si", 0.2375, 0.6627, 0.6234], ["Ga", 0.8789, 0.8475, 0.8574], ["Si", 0.4662, 0.2009, 0.5144], ["O", 0.5921, 0.6564, 0.6681], ["Si", 0.1974, 0.4331, 0.823], ["N", 0.1819, 0.9262, 0.8646], ["Si", 0.7835, 0.9609, 0.2554], ["Ga", 0.0502, 0.253, 0.127], ["O", 0.0145, 0.6535, 0.1559], ["O", 0.5516, 0.2789, 0.1983], ["O", 0.379, 0.2806, 0.8152], ["O", 0.8066, 0.7105, 0.1181], ["N", 0.1245, 0.8495, 0.1434], ["O", 0.0914, 0.5205, 0.8355], ["O", 0.3922, 0.2846, 0.04], ["N", 0.5403, 0.7819, 0.8102], ["O", 0.8928, 0.5566, 0.0004], ["N", 0.8431, 0.6381, 0.3455], ["O", 0.9829, 0.2672, 0.422], ["O", 0.1897, 0.5406, 0.5922], ["O", 0.2139, 0.6517, 0.2535], ["O", 0.2858, 0.5399, 0.8286], ["Si", 0.1087, 0.7305, 0.2203], ["N", 0.6285, 0.6531, 0.2545], ["Si", 0.7565, 0.0301, 0.8636], ["Si", 0.2949, 0.9998, 0.922], ["Si", 0.5246, 0.897, 0.8951], ["O", 0.4124, 0.9692, 0.8549], ["O", 0.644, 0.3572, 0.3924], ["Si", 0.5188, 0.3193, 0.0726], ["Si", 0.8954, 0.5064, 0.3168], ["O", 0.777, 0.8327, 0.2979], ["O", 0.6619, 0.7422, 0.4507], ["O", 0.2093, 0.7267, 0.5061], ["O", 0.8541, 0.7983, 0.5316], ["O", 0.6457, 0.5666, 0.8535], ["O", 0.2885, 0.8751, 0.3808], ["O", 0.4764, 0.4597, 0.2883], ["O", 0.677, 0.9605, 0.1711], ["O", 0.004, 0.3789, 0.0685], ["Ga", 0.938, 0.0589, 0.4247], ["Si", 0.9118, 0.3519, 0.5047], ["O", 0.509, 0.0554, 0.0924], ["N", 0.4372, 0.7204, 0.3731], ["Si", 0.1418, 0.4145, 0.5852], ["N", 0.171, 0.7199, 0.7363], ["Ga", 0.6689, 0.4682, 0.9598], ["O", 0.372, 0.6654, 0.654], ["Si", 0.732, 0.2356, 0.9708], ["Ga", 0.0419, 0.9387, 0.2405], ["Si", 0.7921, 0.6966, 0.4702], ["Ga", 0.7864, 0.9132, 0.6005], ["N", 0.9025, 0.9817, 0.1825], ["N", 0.6363, 0.9831, 0.9271], ["O", 0.9957, 0.1375, 0.0553], ["O", 0.4933, 0.8486, 0.018], ["O", 0.9665, 0.765, 0.964], ["Ga", 0.3229, 0.0046, 0.6301], ["N", 0.6079, 0.204, 0.5413], ["Si", 0.528, 0.339, 0.3191], ["O", 0.4489, 0.2554, 0.3902], ["Si", 0.6404, 0.5575, 0.5773], ["Si", 0.8863, 0.0559, 0.0631], ["O", 0.8038, 0.2886, 0.5538]]}, "structure_after_r2scan": {"lattice_angstrom": [[11.854, 0.075, -0.293], [0.075, 12.117, -0.37], [-0.293, -0.37, 12.09]], "sites_fractional": [["Ga", 0.5481, 0.5294, 0.1913], ["Si", 0.5727, 0.673, 0.3812], ["O", 0.6513, 0.9757, 0.5605], ["Ga", 0.7135, 0.0976, 0.4935], ["N", 0.5444, 0.4492, 0.0605], ["N", 0.7898, 0.945, 0.7541], ["N", 0.4519, 0.8737, 0.6155], ["Si", 0.6402, 0.0408, 0.0705], ["Si", 0.5157, 0.957, 0.5325], ["N", 0.7741, 0.362, 0.9839], ["Si", 0.0935, 0.3474, 0.3505], ["N", 0.4342, 0.0715, 0.5406], ["Ga", 0.2916, 0.6935, 0.3785], ["N", 0.2389, 0.1411, 0.9171], ["N", 0.2079, 0.362, 0.6924], ["N", 0.2518, 0.1392, 0.6736], ["Si", 0.4759, 0.7574, 0.6802], ["Si", 0.1862, 0.6331, 0.8452], ["N", 0.7554, 0.1322, 0.0731], ["Si", 0.4146, 0.8584, 0.3384], ["O", 0.7678, 0.7325, 0.8292], ["O", 0.2101, 0.3583, 0.9172], ["O", 0.8502, 0.4407, 0.4085], ["O", 0.3049, 0.9892, 0.0565], ["Si", 0.4281, 0.953, 0.1044], ["Si", 0.8831, 0.4318, 0.0546], ["O", 0.1912, 0.697, 0.9626], ["O", 0.4129, 0.896, 0.2156], ["Ga", 0.1492, 0.1395, 0.7832], ["O", 0.5877, 0.2437, 0.9827], ["O", 0.9994, 0.8766, 0.7462], ["Ga", 0.1302, 0.8315, 0.0006], ["Si", 0.7638, 0.7039, 0.2418], ["O", 0.8508, 0.4673, 0.1852], ["O", 0.1913, 0.9174, 0.6429], ["Si", 0.9207, 0.6678, 0.0514], ["O", 0.1405, 0.2792, 0.2444], ["N", 0.0745, 0.9977, 0.4], ["Si", 0.309, 0.2625, 0.9268], ["Si", 0.6439, 0.6869, 0.8129], ["O", 0.8717, 0.0372, 0.5801], ["O", 0.7786, 0.6032, 0.5572], ["O", 0.4062, 0.2875, 0.5999], ["Si", 0.1388, 0.86, 0.7507], ["O", 0.518, 0.9243, 0.4004], ["Ga", 0.1456, 0.8697, 0.4506], ["O", 0.0346, 0.4671, 0.3194], ["Si", 0.3166, 0.2632, 0.6911], ["O", 0.0603, 0.7845, 0.334], ["O", 0.0021, 0.1429, 0.7741], ["N", 0.8645, 0.9779, 0.9489], ["N", 0.7918, 0.0491, 0.3719], ["O", 0.6547, 0.4361, 0.6047], ["Si", 0.6806, 0.3285, 0.5196], ["O", 0.0099, 0.4138, 0.5745], ["Ga", 0.9286, 0.0219, 0.7324], ["O", 0.1846, 0.3676, 0.4552], ["O", 0.7457, 0.1558, 0.8574], ["O", 0.5656, 0.5736, 0.4674], ["Si", 0.2384, 0.6673, 0.6223], ["Ga", 0.8769, 0.8402, 0.8628], ["Si", 0.4725, 0.2016, 0.5161], ["O", 0.5986, 0.6569, 0.6711], ["Si", 0.201, 0.4404, 0.8161], ["N", 0.1758, 0.9185, 0.88], ["Si", 0.7836, 0.9575, 0.2579], ["Ga", 0.0566, 0.2517, 0.1202], ["O", 0.0175, 0.6495, 0.148], ["O", 0.546, 0.2745, 0.1993], ["O", 0.38, 0.2791, 0.8158], ["O", 0.8041, 0.7005, 0.1151], ["N", 0.1294, 0.8463, 0.1516], ["O", 0.0944, 0.5286, 0.8243], ["O", 0.3832, 0.2836, 0.0405], ["N", 0.5334, 0.7837, 0.8129], ["O", 0.8905, 0.5471, 0.9922], ["N", 0.8497, 0.6393, 0.3424], ["O", 0.9913, 0.2752, 0.4018], ["O", 0.1943, 0.5451, 0.5869], ["O", 0.2154, 0.6479, 0.2547], ["O", 0.2928, 0.5433, 0.8285], ["Si", 0.1106, 0.7275, 0.2188], ["N", 0.6305, 0.6466, 0.2537], ["Si", 0.748, 0.02, 0.8698], ["Si", 0.2809, 0.0073, 0.9259], ["Si", 0.5117, 0.9001, 0.899], ["O", 0.3978, 0.9721, 0.857], ["O", 0.6418, 0.356, 0.393], ["Si", 0.5137, 0.3127, 0.0748], ["Si", 0.9005, 0.5075, 0.3098], ["O", 0.7751, 0.8304, 0.2926], ["O", 0.6706, 0.748, 0.4504], ["O", 0.2093, 0.7292, 0.5065], ["O", 0.8667, 0.7999, 0.5318], ["O", 0.6296, 0.5724, 0.8687], ["O", 0.2874, 0.8683, 0.3831], ["O", 0.4698, 0.4546, 0.2901], ["O", 0.6773, 0.9609, 0.1684], ["O", 0.0008, 0.367, 0.0546], ["Ga", 0.9352, 0.0362, 0.4405], ["Si", 0.918, 0.356, 0.4855], ["O", 0.5079, 0.0619, 0.1024], ["N", 0.4412, 0.7221, 0.3612], ["Si", 0.1488, 0.42, 0.577], ["N", 0.1752, 0.7217, 0.737], ["Ga", 0.6549, 0.4654, 0.961], ["O", 0.3758, 0.6699, 0.6474], ["Si", 0.725, 0.2289, 0.9746], ["Ga", 0.0437, 0.9352, 0.2492], ["Si", 0.8018, 0.6969, 0.4678], ["Ga", 0.782, 0.9027, 0.6043], ["N", 0.902, 0.9781, 0.1883], ["N", 0.6275, 0.9822, 0.9324], ["O", 0.999, 0.1255, 0.0702], ["O", 0.4786, 0.8582, 0.0185], ["O", 0.9634, 0.7571, 0.9663], ["Ga", 0.3262, 0.009, 0.632], ["N", 0.6172, 0.2092, 0.5441], ["Si", 0.5219, 0.335, 0.3208], ["O", 0.4496, 0.2534, 0.3928], ["Si", 0.6508, 0.5637, 0.5737], ["Si", 0.8854, 0.0513, 0.0726], ["O", 0.8155, 0.2929, 0.5374]]}, "run_times": ["r²SCAN and HSE06 on the channel's crystal in our DFT code (8 atoms): 8 s on 16 vCPUs (Intel Xeon).", "melt, quench and vibrations of the glass with PET-MAD, 6 runs (123 atoms): 2,145 to 3,449 s each on 4 vCPUs (AMD EPYC).", "r²SCAN relaxation of the glass in our DFT code, 6 runs (123 atoms): 153 to 529 s each on 16 vCPUs (AMD EPYC, Intel Xeon).", "levels of the glass in our DFT code, once with HSE06 and twice with dielectric-dependent PBE0, 6 runs (123 atoms): 252 to 461 s each on 16 vCPUs (AMD EPYC, Intel Xeon).", "melt and quench of the insulator on the channel with PET-MAD, 10 runs (301 atoms): 1,266 to 3,832 s each on 16 vCPUs (AMD EPYC, Intel Xeon).", "r²SCAN relaxation of the stack in our DFT code, 10 runs (397 atoms): 159 to 298 s each on 16 vCPUs (AMD EPYC, Intel Xeon)."]}